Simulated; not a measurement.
{"formula": "Cu3SbS4", "space_group": "I-42m", "property": "vacancy", "of": {"defect": "Sb vacancy", "ends_as": "Cu on Sb's site beside a vacancy of Cu", "charge": 0}, "method": {"name": "r²SCAN supercell, relaxed in a fixed cell", "program": "dft", "known_error": "In 25 pure metals the vacancy's energy was 0.3 eV from the measured one on average and up to 1.1 eV off; no alloy or metallic compound was checked, and of magnetic compounds only two oxides, whose O vacancies were 0.3 and 0.9 eV too high."}, "notes": ["It is in a supercell of 48 atoms that repeats every 10.0 Å.", "In the compound the chemical potential of Sb is at most its element's, and wherever it is lower, the vacancy costs less by as much.", "The values leave out spin–orbit coupling.", "The remaining notes are on the crystal's structure and ground state.", "r²SCAN puts Cu's and Ag's filled d levels too high, so such a compound's gap is typically 0.6 to 1.1 eV too narrow, and can close."], "values": {"formation_energy_with_its_atom_put_in_its_element_eV": 1.44, "the_same_with_no_atom_moved_eV": 3.12, "element_as": "rhombohedral Sb (space group R-3m)", "change_of_net_moment_muB": 0.0}, "structure": {"cell": {"a": 5.373, "c": 10.735}, "sites": [["Cu", "2a", 0, 0, 0], ["Cu", "4d", 0, 0.5, 0.25], ["Sb", "2b", 0, 0, 0.5], ["S", "8i", 0.2383, 0.2383, 0.1317]], "relaxed_in": "r²SCAN", "starting_structure": "a measured one from the Crystallography Open Database"}, "ground_state": {"method": "r²SCAN", "program": "dft", "energy_above_hull_meV_per_atom": 15, "magnetic_order": "none"}, "notes_on_the_results": {"notes": ["Relaxing moves the nearest atoms: 4 S by 0.18 Å inwards on average. One Cu atom moves into the empty site and leaves its own, so the defect is an antisite beside a vacancy of Cu. The distances that shorten by 0.4 Å or more, to under 3.6 Å, are 1 Cu–S from 5.96 to 2.27 Å and 2 Cu–S from 4.52 to 2.28 Å.", "A learned potential (PET-OMat) gave DFT its first guess. It also pushed the atoms around this vacancy to look for other minima, and the lowest that it reached in that way led DFT to a higher form. The potential also relaxed nearby atoms of other elements into the empty site. Only its lowest result was a further starting structure for DFT, with one Cu moved in from 3.8 Å away. That led to the lowest form. No run began with a new bond between the anions around the site that the Cu left, which might lower the form with the moved Cu. A form with the site still empty could persist behind a barrier, which wasn't calculated. Such a search can miss a still lower form. Also relaxed: the same site from its first guess, 1.17 eV higher (its largest move is Cu's 0.15 Å); the same site from a pushed guess, 1.74 eV higher (its largest move is S's 1.00 Å and its shortest new contact is S–S at 2.14 Å). Part of that comparison is only on the relaxation's coarser k-points."]}, "run_times": {"this_property": ["The learned potential PET-OMat, relaxations of a supercell with a vacancy (47 atoms, 1 defect position): 18 s on 16 vCPUs (Intel Xeon).", "r²SCAN relaxation in a fixed cell, 4 runs (3×3×3 k-mesh): from 64 s (47 atoms, 4 steps) to 2.4 min (48 atoms, 5 steps) on 16 vCPUs, summing to 6.2 min.", "r²SCAN single point, 8 runs: from 42 s (47 atoms, 3×3×3 k-mesh) to 6.3 min (47 atoms, 175 k-points) on 16 vCPUs, summing to 20 min.", "r²SCAN single point, 3 runs: from 22 s (8 atoms, 162 k-points) to 8.3 min (47 atoms, 3×3×3 k-mesh, spin-polarised) on 4 vCPUs, summing to 14 min.", "Together these used 8.0 vCPU-hours.", "Its runs, timed or not, include those on the perfect crystal, but not any shared ones behind its element's energy.", "Besides those, the learned potential PET-OMat, relaxations with an atom of another element moved into the empty site: 5 min on 16 vCPUs (AMD EPYC), for 64 vacancies at once."]}}